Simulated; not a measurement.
{"formula": "La4MgCo", "space_group": "C2/c", "property": "electric field gradients and quadrupole couplings", "method": {"name": "r²SCAN", "program": "dft", "known_error": "In our tests on 74 crystals, none a known magnet or with a U, 83 quadrupole couplings lay typically 10% from the measured ones, but small ones can be far off, and in four salts with nearly degenerate d orbitals Fe's Mössbauer splittings were mostly 1.6 to 3 times too large."}, "notes": ["The gradients are for atoms at rest. Vzz is the tensor's principal value of largest size. A coupling is the size of eQVzz/h, for the isotope's tabulated quadrupole moment Q (Stone, IAEA, INDC(NDS)-0833, 2021). A site's number counts its element's sites in the structure's order.", "The gradients are those of the magnetic state, whose order, uneven filling of the orbitals or slight distortion can give a site a gradient or an asymmetry that the structure's symmetry forbids. Where it makes a site's atoms differ, the largest is given. An NQR line leaves out the hyperfine field of that order, which would split it.", "The remaining notes are on the crystal's structure and ground state.", "r²SCAN puts the magnetic metals Cr, Fe and Co too low in energy beside many of their compounds, so one that has been made can seem unstable, most of all where that element is among its competing phases.", "r²SCAN can give a metal moments that are too large, or that the real one lacks, and can choose the wrong order."], "caution": "Some of these results are doubtful; see the notes after them.", "structure": {"cell": {"a": 9.475, "b": 13.005, "c": 6.301, "beta": 107.42}, "sites": [["La", "8f", 0.1104, 0.1532, 0.0481], ["La", "8f", 0.2173, 0.4042, 0.3894], ["Mg", "4e", 0, 0.6186, 0.25], ["Co", "4e", 0, -0.0018, 0.25]], "relaxed_in": "r²SCAN", "starting_structure": "a calculated one from the Alexandria database"}, "values": {"sites": {"La1": {"Vzz_1e21_V_per_m2": 7.38, "asymmetry": 0.77, "isotope": "139La", "quadrupole_coupling_size_MHz": 36.8, "highest_NQR_line_MHz": 7.38}, "La2": {"Vzz_1e21_V_per_m2": -6.26, "asymmetry": 0.29, "isotope": "139La", "quadrupole_coupling_size_MHz": 31.2, "highest_NQR_line_MHz": 6.63}, "Mg": {"Vzz_1e21_V_per_m2": -0.98, "asymmetry": 0.48, "isotope": "25Mg", "quadrupole_coupling_size_MHz": 4.73, "highest_NQR_line_MHz": 1.36}, "Co": {"Vzz_1e21_V_per_m2": -4.94, "asymmetry": 0.07, "Vzz_axis": "at 72° to its shortest bond (to La)", "isotope": "59Co", "quadrupole_coupling_size_MHz": 50.2, "highest_NQR_line_MHz": 10.7}}}, "ground_state": {"method": "r²SCAN", "program": "dft", "energy_above_hull_meV_per_atom": 60, "magnetic_order": "ferromagnetic"}, "notes_on_the_results": {"notes": ["By Löwdin's projections, Co's d orbitals hold 7.86 electrons, and dxy + dx²−y² − (dxz + dyz)/2 − dz² is −0.02, with z along the axis of Vzz. These counts move charge from anions to cations, so they compare only between sites with like neighbours, and to about 0.03 electron. A positive imbalance makes Vzz more positive, but uneven p orbitals, which aren't counted, often outweigh it.", "At La1, La2 and Mg, a coarser mesh of k-points may change the gradient by up to a quarter, or by 0.04 × 10²¹ V/m² where it is small.", "The remaining notes are on the crystal's structure and ground state.", "The crystal's relaxation moved far from the starting structure.", "Another structure of this formula, one from the Materials Project in space group F-43m, lies 41 meV per atom below the crystal."]}, "run_times": {"this_property": ["r²SCAN single point with electric field gradients, 2 runs (12 atoms, spin-polarised): 5.8 min (288 k-points) and 6.0 min (588 k-points) on 16 vCPUs (Intel Xeon).", "r²SCAN single point (12 atoms, 240 k-points, spin-polarised): 3.0 min on 16 vCPUs (Intel Xeon).", "Together these used 4.0 vCPU-hours."]}}